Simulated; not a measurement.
{"formula": "Sr2Pt4SnGe3", "space_group": "P-4m2", "property": "electric field gradients and quadrupole couplings", "method": {"name": "r²SCAN", "program": "dft", "known_error": "These runs use's own PAW data, which differ from the ground state's."}, "notes": ["The gradients are for atoms at rest. Vzz is the tensor's principal value of largest size. A coupling is the size of eQVzz/h, for the isotope's tabulated quadrupole moment Q (Stone, IAEA, INDC(NDS)-0833, 2021). A site's number counts its element's sites in the structure's order.", "Spin–orbit coupling is left out, which can move the gradients at and beside Pt and Sn. In our tests it moved some heavy elements' by next to nothing, and Bi's in Bi₂Se₃ by over half."], "caution": "Some of these results are doubtful; see the notes after them.", "values": {"sites": {"Sr": {"Vzz_1e21_V_per_m2": 1.82, "asymmetry": 0.27, "isotope": "87Sr", "quadrupole_coupling_size_MHz": 13.4, "highest_NQR_line_MHz": 2.23}, "Pt1": {"Vzz_1e21_V_per_m2": 12.9, "asymmetry": 0.0, "Vzz_axis": "along c"}, "Pt2": {"Vzz_1e21_V_per_m2": 12.6, "asymmetry": 0.0, "Vzz_axis": "along c"}, "Pt3": {"Vzz_1e21_V_per_m2": -6.47, "asymmetry": 0.09, "Vzz_axis": "along c (towards a neighbouring Ge)"}, "Sn": {"Vzz_1e21_V_per_m2": -14.6, "asymmetry": 0.0}, "Ge1": {"Vzz_1e21_V_per_m2": -7.39, "asymmetry": 0.0, "isotope": "73Ge", "quadrupole_coupling_size_MHz": 35.0, "highest_NQR_line_MHz": 5.83}, "Ge2": {"Vzz_1e21_V_per_m2": -2.77, "asymmetry": 0.08, "isotope": "73Ge", "quadrupole_coupling_size_MHz": 13.1, "highest_NQR_line_MHz": 2.18}}}, "structure": {"cell": {"a": 4.467, "c": 10.281}, "sites": [["Sr", "2g", 0, 0.5, 0.2443], ["Pt", "1a", 0, 0, 0], ["Pt", "1b", 0.5, 0.5, 0], ["Pt", "2g", 0, 0.5, 0.6375], ["Sn", "1c", 0.5, 0.5, 0.5], ["Ge", "1d", 0, 0, 0.5], ["Ge", "2g", 0, 0.5, 0.8808]], "relaxed_in": "r²SCAN", "starting_structure": "a calculated one from the Alexandria database"}, "ground_state": {"method": "r²SCAN", "program": "dft", "energy_above_hull_meV_per_atom": 26, "magnetic_order": "none"}, "notes_on_the_results": {"notes": ["By Löwdin's projections in the DFT code, Pt1's d orbitals hold 9.04 electrons, and dxy + dx²−y² − (dxz + dyz)/2 − dz² is −0.08, with z along the axis of Vzz; Pt2's d orbitals hold 9.04 electrons, and dxy + dx²−y² − (dxz + dyz)/2 − dz² is −0.07, with z along the axis of Vzz; Pt3's d orbitals hold 9.03 electrons, and dxy + dx²−y² − (dxz + dyz)/2 − dz² is −0.03, with z along the axis of Vzz. These counts move charge from anions to cations, so they compare only between sites with like neighbours, and to about 0.03 electron. A positive imbalance makes Vzz more positive, but uneven p orbitals, which aren't counted, often outweigh it.", "The gradient at Pt1, Pt2 and Pt3 is what is left of large parts that cancel.", "At Sr, Sn, Ge1 and Ge2, a coarser mesh of k-points may change the gradient by up to a quarter, or by 0.04 × 10²¹ V/m² where it is small.", "We haven't compared a gradient at Pt1, Pt2 and Pt3 with measurement, so the known error doesn't cover it."]}, "run_times": {"this_property": ["r²SCAN single point with electric field gradients (10 atoms, 1,960 k-points): 2.0 min on 4 vCPUs (Intel Xeon).", "r²SCAN single point with electric field gradients on a coarser k-mesh as a check (10 atoms, 968 k-points): 91 s on 4 vCPUs (Intel Xeon).", "r²SCAN single point (10 atoms, 432 k-points): 42 s on 4 vCPUs (AMD EPYC).", "Together these used 17 vCPU-minutes."]}}